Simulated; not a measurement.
{"material": "Mo₃Si on Ga₂AsSb(001)", "family": "semiconductors under one contact", "design": {"semiconductor": "Ga2AsSb", "face": "(001)", "contact": "Mo3Si"}, "name": "Mo₃Si on Ga₂AsSb(001)", "semiconductor": "Ga2AsSb", "semiconductor_face": "(001)", "contact": "Mo3Si", "contact_structure": "A15", "contact_space_group": "Pm-3n", "spin": "none, so any magnetic order is left out", "terminating_element": null, "segregated_element": null, "method": "Periodic cells of alternating semiconductor and contact, each with two interfaces and its own orientation of the contact, which takes the strain. The learned potential PET-MAD chose each cell's endings and arrangement. Our DFT code then relaxed all but the semiconductor's middle in r²SCAN (PAW, 480 eV). A barrier joins r²SCAN's Fermi level to the bulk's HSE06 band edges through the electrostatic potential in that middle, with spin–orbit coupling in the valence edge. It and the interface energy are means of the cell's two interfaces. The interface energy is against the bulk semiconductor and the strained contact, whose strain energy is the learned potential's, at the chemical potentials given, which are in the middle of any range that is left free, and against the pure element for any added atoms. That with no reservoir has each cell at the potentials that favour it least, of those that the two crystals allow with the difference between the two mixed elements held as given. A relaxation has settled once its forces are under 0.12 eV/Å and the next step promises under 0.03 eV, or once they are under 0.35 eV/Å and two steps have gained under 0.03 eV.", "check_against_measurements": {"summary": "The calculated electron barriers were compared with 84 published values, for cleanly laid metals and a few silicides on 16 semiconductors, and their difference between two semiconductors under one contact was 0.42 eV off (root mean square), or 0.38 eV without two partly finished cases. Diamond, SiC, GaN and ZnO were then set aside, as their barriers had been 0.6 to 1.2 eV off in separate checks of changing the contact, and on the other eleven it was 0.30 eV off, against 0.58 eV for predicting none, with barriers that were 0.16 eV too low on average, and nearly 0.4 eV on ZnS, ZnTe and CdTe. The difference between two contacts on one III–V crystal was worse than predicting none, and so was that between two nitrides or other such compounds on Si or Ge. On Ge, counting a later comparison, six of the seven contacts that were calculated under 0.35 eV measure 0.49 to 0.60. The ordered alloys, InAs, GaSb, AlSb, AlP, BP, BAs, BeTe, CdSe, the polar faces of CdS, compound contacts on any of these but Si and Ge, hole barriers, interface energies and the effect of changing the face are unchecked.", "properties": {"electron barrier": {"bar": "missed, with an error in a change of 0.42 eV, against a bar of 0.40 and 1.50 for predicting no change, once two partly finished cases are counted", "least_change_taken_as_resolved": "0.45 eV"}}, "failed": {"a barrier's change between two contacts on one III–V crystal": "an error in a change of 0.22 eV, against a bar of 0.40 and 0.17 for predicting no change", "a barrier's change between two nitrides or other such compounds on Si or Ge": "an error in a change of 0.36 eV, against a bar of 0.40 and 0.26 for predicting no change"}}, "notes": ["with one cell, the barrier is that of the arrangement found, and another search could give a different one", "arsenic's chemical potential is against its layers as r²SCAN relaxed them, which lie much further apart than in grey arsenic", "every interface is clean and at 0 K; the search lets the outer 3 to 4 Å of each crystal mix, which for a reactive metal can take up most or all of the contact, as that may be only 11 Å thick", "the search is short and can miss the lowest arrangement, and the barriers have no image lowering or band bending", "the k-mesh is shifted to leave out the zone's centre, so states at a band's very edge aren't sampled; a negative barrier means that the Fermi level lies in the band, and its size is rough", "VASP supplied the band edges' small steps from the k-mesh to the true extrema, and the spin–orbit shift", "the two mixed elements' chemical potentials differ as the energies of formation of GaAs and GaSb do, or as nearly as the contact allows", "Ga₂AsSb is an ordered crystal, which stands for the alloy with equal parts", "a parent compound's calculated gap is 0.2 to 0.4 eV too narrow, so this crystal's is probably narrower than the real alloy's"], "caution": "Some of these results are doubtful; see the notes after them.", "electron_barrier_eV": 0.1, "hole_barrier_eV": 0.31, "hse06_band_gap_eV": 0.41, "interface_energy_J_per_m2": 1.34, "interface_energy_with_no_reservoir_J_per_m2": 1.74, "values_are": "means over the cells", "cells_without_a_result": 0, "barrier_standard_error_eV": 0.14, "barrier_standard_error_is": "from the 0.14 eV by which such a contact's cells usually scatter", "chemical_potentials_against_the_elements_eV": {"Ga": -0.2, "As": -0.63, "Sb": -0.2, "Mo": -0.22, "Si": -0.66}, "cells": [{"contact_face": "(110)", "contact_strains_percent": [4.7, -1.3], "area_angstrom2": 104.6, "formula": "As24Ga48Mo72Sb30Si18", "electron_barrier_eV": 0.1, "hole_barrier_eV": 0.31, "interface_energy_J_per_m2": 1.34, "k_mesh": [4, 2, 1], "largest_force_eV_per_angstrom": 0.042, "relaxation_settled": true, "thickest_mixed_layer_angstrom": 0.0, "contact_atoms": 90, "contact_atoms_over_3.6_angstrom_from_the_semiconductors": 54, "structure_from_the_learned_potential": {"lattice_angstrom": [[8.351, 0.0, 0.0], [0.0, 12.527, 0.0], [0.531, -1.817, 38.126]], "species": ["Si", "Si", "Si", "Si", "Si", "Si", "Mo", "Mo", "Mo", "Mo", "Mo", "Mo", "Mo", "Mo", "Mo", "Mo", "Mo", "Mo", "Mo", "Mo", "Mo", "Mo", "Mo", "Mo", "Sb", "Sb", "Sb", "Sb", "Sb", "Sb", "Ga", "Ga", "Ga", "Ga", "Ga", "Ga", "As", "As", "As", "As", "As", "As", "Ga", "Ga", "Ga", "Ga", "Ga", "Ga", "Sb", "Sb", "Sb", "Sb", "Sb", "Sb", "Ga", "Ga", "Ga", "Ga", "Ga", "Ga", "As", "As", "As", "As", "As", "As", "Ga", "Ga", "Ga", "Ga", "Ga", "Ga", "Sb", "Sb", "Sb", "Sb", "Sb", "Sb", "Ga", "Ga", "Ga", "Ga", "Ga", "Ga", "As", "As", "As", "As", "As", "As", "Ga", "Ga", "Ga", "Ga", "Ga", "Ga", "Sb", "Sb", "Sb", "Sb", "Sb", "Sb", "Ga", "Ga", "Ga", "Ga", "Ga", "Ga", "As", "As", "As", "As", "As", "As", "Ga", "Ga", "Ga", "Ga", "Ga", "Ga", "Sb", "Sb", "Sb", "Sb", "Sb", "Sb", "Mo", "Mo", "Mo", "Mo", "Mo", "Mo", "Mo", "Mo", "Mo", "Mo", "Mo", "Mo", "Mo", "Mo", "Mo", "Mo", "Mo", "Mo", "Si", "Si", "Si", "Si", "Si", "Si", "Mo", "Mo", "Mo", "Mo", "Mo", "Mo", "Mo", "Mo", "Mo", "Mo", "Mo", "Mo", "Mo", "Mo", "Mo", "Mo", "Mo", "Mo", "Si", "Si", "Si", "Si", "Si", "Si", "Mo", "Mo", "Mo", "Mo", "Mo", "Mo", "Mo", "Mo", "Mo", "Mo", "Mo", "Mo", "Mo", "Mo", "Mo", "Mo", "Mo", "Mo"], "cartesian_positions_angstrom": [[1.418, 4.178, -14.039], [2.776, 8.351, -14.045], [4.21, 0.006, -14.029], [8.334, 12.519, -14.028], [6.981, 8.354, -14.013], [5.565, 4.174, -14.009], [0.75, 6.833, -13.136], [3.443, 5.697, -13.135], [6.318, 10.997, -13.127], [6.221, 1.527, -13.125], [0.648, 9.886, -13.136], [3.541, 2.641, -13.135], [3.49, 10.431, -12.471], [0.699, 2.086, -12.468], [2.097, -0.002, -12.45], [7.669, 4.172, -12.424], [4.876, 8.351, -12.427], [6.271, 6.26, -12.392], [1.99, 4.618, -11.508], [2.2, 7.912, -11.512], [4.716, 0.363, -11.397], [7.813, 12.163, -11.396], [4.947, 3.74, -11.383], [7.593, 8.788, -11.381], [1.5, 10.486, -10.462], [2.686, 2.047, -10.46], [7.059, 2.16, -10.393], [4.243, 6.332, -10.391], [8.3, 6.201, -10.396], [5.482, 10.369, -10.396], [4.295, 0.072, -8.774], [8.23, 12.462, -8.773], [4.242, 3.998, -8.802], [8.288, 8.538, -8.802], [4.263, 8.487, -8.635], [8.271, 4.048, -8.638], [6.263, 0.004, -7.208], [6.219, 4.196, -7.23], [6.313, 8.34, -7.227], [2.088, 12.532, -7.402], [2.12, 4.144, -7.381], [2.06, 8.39, -7.382], [6.262, 10.44, -5.875], [6.265, 2.096, -5.875], [6.263, 6.268, -5.871], [2.082, 10.476, -5.951], [2.093, 2.06, -5.951], [2.088, 6.267, -5.975], [0.0, 10.439, -4.326], [8.351, 2.088, -4.326], [0.0, 6.264, -4.326], [4.176, 10.439, -4.326], [4.176, 2.088, -4.326], [4.176, 6.264, -4.326], [0.0, 0.0, -2.748], [8.351, 4.176, -2.748], [8.351, 8.351, -2.748], [4.176, 12.527, -2.748], [4.176, 4.176, -2.748], [4.176, 8.351, -2.748], [6.264, 0.0, -1.374], [6.264, 4.176, -1.374], [6.264, 8.351, -1.374], [2.088, 12.527, -1.374], [2.088, 4.176, -1.374], [2.088, 8.351, -1.374], [6.264, 10.439, 0.0], [6.264, 2.088, 0.0], [6.264, 6.264, 0.0], [2.088, 10.439, 0.0], [2.088, 2.088, 0.0], [2.088, 6.264, 0.0], [0.0, 10.439, 1.579], [8.351, 2.088, 1.579], [0.0, 6.264, 1.579], [4.176, 10.439, 1.579], [4.176, 2.088, 1.579], [4.176, 6.264, 1.579], [0.0, 0.0, 3.158], [8.351, 4.176, 3.158], [8.351, 8.351, 3.158], [4.176, 12.527, 3.158], [4.176, 4.176, 3.158], [4.176, 8.351, 3.158], [6.264, 0.0, 4.531], [6.264, 4.176, 4.531], [6.264, 8.351, 4.531], [2.088, 12.527, 4.531], [2.088, 4.176, 4.531], [2.088, 8.351, 4.531], [6.243, 10.442, 5.906], [6.292, 2.092, 5.931], [6.293, 6.257, 5.907], [2.068, 10.449, 5.923], [2.068, 2.082, 5.921], [2.083, 6.264, 5.885], [4.177, 6.209, 7.427], [4.174, 2.082, 7.475], [4.161, 10.466, 7.491], [0.032, 6.276, 7.509], [8.313, 10.447, 7.513], [0.014, 2.072, 7.574], [4.148, 8.299, 8.95], [4.208, 4.158, 9.062], [4.098, 0.04, 9.096], [0.0, 8.368, 9.113], [0.138, 4.211, 9.122], [8.233, 12.479, 9.176], [6.332, 4.234, 10.375], [6.17, 8.286, 10.406], [2.156, 8.338, 10.424], [2.014, 12.492, 10.499], [2.225, 4.2, 10.582], [6.111, 0.069, 10.595], [5.359, 10.378, 11.626], [2.744, 10.447, 11.791], [6.373, 6.225, 11.949], [1.864, 2.048, 11.949], [6.275, 2.331, 11.979], [2.806, 6.375, 11.984], [4.601, 4.324, 13.655], [0.503, 4.45, 13.661], [3.515, 0.41, 13.665], [7.563, 0.207, 13.685], [1.775, 8.585, 13.72], [6.181, 8.688, 13.756], [4.077, 10.329, 14.509], [6.865, 6.133, 14.554], [3.816, 6.887, 14.54], [1.392, 1.976, 14.597], [6.632, 2.678, 14.615], [1.177, 11.126, 14.687], [1.212, 6.504, 15.628], [6.825, 10.726, 15.65], [2.602, 4.428, 15.652], [5.44, 0.265, 15.668], [8.189, 8.614, 15.674], [4.022, 2.358, 15.694], [5.44, 5.007, 16.328], [2.705, 9.185, 16.324], [2.599, 12.239, 16.345], [8.125, 3.88, 16.354], [5.325, 8.053, 16.342], [8.263, 0.835, 16.366], [4.704, 10.703, 17.203], [3.331, 6.53, 17.209], [7.46, 6.525, 17.222], [1.906, 2.362, 17.25], [0.574, 10.711, 17.245], [6.134, 2.364, 17.258], [6.775, 9.132, 18.084], [1.207, 4.966, 18.089], [4.013, 0.787, 18.114], [6.826, 12.273, 18.102], [1.249, 8.098, 18.085], [4.028, 3.933, 18.105], [5.404, 6.531, 18.934], [8.194, 2.359, 18.954], [2.634, 10.707, 18.936], [4.018, 8.617, 18.943], [6.796, 4.446, 18.95], [1.241, 0.27, 18.952], [8.186, 10.166, 19.806], [2.617, 5.999, 19.806], [5.405, 1.82, 19.817], [5.419, 11.242, 19.81], [8.196, 7.07, 19.8], [2.631, 2.895, 19.818], [1.928, 8.622, 20.657], [4.714, 4.452, 20.671], [7.501, 0.271, 20.669], [6.108, 8.621, 20.663], [0.539, 4.45, 20.669], [3.326, 0.271, 20.671], [4.022, 7.069, 21.515], [6.806, 2.893, 21.532], [1.237, 11.239, 21.518], [4.015, 10.17, 21.52], [6.797, 6.0, 21.525], [1.227, 1.821, 21.526], [2.627, 4.447, 22.393], [5.414, 0.268, 22.39], [8.191, 8.622, 22.386], [1.229, 6.535, 22.394], [4.023, 2.357, 22.4], [6.802, 10.708, 22.398], [5.431, 8.102, 23.238], [8.201, 3.916, 23.236], [2.644, 12.27, 23.224], [2.606, 9.14, 23.222], [5.404, 4.973, 23.235], [8.173, 0.783, 23.243]]}, "structure_relaxed_in_r2scan": {"lattice_angstrom": [[8.351, 0.0, 0.0], [0.0, 12.527, 0.0], [0.524, -1.814, 38.134]], "species": ["Si", "Si", "Si", "Si", "Si", "Si", "Mo", "Mo", "Mo", "Mo", "Mo", "Mo", "Mo", "Mo", "Mo", "Mo", "Mo", "Mo", "Mo", "Mo", "Mo", "Mo", "Mo", "Mo", "Sb", "Sb", "Sb", "Sb", "Sb", "Sb", "Ga", "Ga", "Ga", "Ga", "Ga", "Ga", "As", "As", "As", "As", "As", "As", "Ga", "Ga", "Ga", "Ga", "Ga", "Ga", "Sb", "Sb", "Sb", "Sb", "Sb", "Sb", "Ga", "Ga", "Ga", "Ga", "Ga", "Ga", "As", "As", "As", "As", "As", "As", "Ga", "Ga", "Ga", "Ga", "Ga", "Ga", "Sb", "Sb", "Sb", "Sb", "Sb", "Sb", "Ga", "Ga", "Ga", "Ga", "Ga", "Ga", "As", "As", "As", "As", "As", "As", "Ga", "Ga", "Ga", "Ga", "Ga", "Ga", "Sb", "Sb", "Sb", "Sb", "Sb", "Sb", "Ga", "Ga", "Ga", "Ga", "Ga", "Ga", "As", "As", "As", "As", "As", "As", "Ga", "Ga", "Ga", "Ga", "Ga", "Ga", "Sb", "Sb", "Sb", "Sb", "Sb", "Sb", "Mo", "Mo", "Mo", "Mo", "Mo", "Mo", "Mo", "Mo", "Mo", "Mo", "Mo", "Mo", "Mo", "Mo", "Mo", "Mo", "Mo", "Mo", "Si", "Si", "Si", "Si", "Si", "Si", "Mo", "Mo", "Mo", "Mo", "Mo", "Mo", "Mo", "Mo", "Mo", "Mo", "Mo", "Mo", "Mo", "Mo", "Mo", "Mo", "Mo", "Mo", "Si", "Si", "Si", "Si", "Si", "Si", "Mo", "Mo", "Mo", "Mo", "Mo", "Mo", "Mo", "Mo", "Mo", "Mo", "Mo", "Mo", "Mo", "Mo", "Mo", "Mo", "Mo", "Mo"], "cartesian_positions_angstrom": [[1.424, 4.176, -14.076], [2.769, 8.354, -14.078], [4.216, 0.016, -14.06], [8.328, 12.51, -14.057], [6.986, 8.374, -14.05], [5.56, 4.154, -14.048], [0.726, 6.837, -13.198], [3.466, 5.696, -13.198], [6.314, 11.009, -13.147], [6.225, 1.516, -13.145], [0.646, 9.888, -13.153], [3.546, 2.643, -13.152], [3.495, 10.433, -12.509], [0.698, 2.093, -12.508], [2.098, 0.0, -12.467], [7.656, 4.177, -12.485], [4.888, 8.353, -12.488], [6.272, 6.262, -12.447], [2.02, 4.647, -11.596], [2.174, 7.883, -11.595], [4.712, 0.349, -11.447], [7.826, 12.176, -11.444], [4.957, 3.777, -11.412], [7.584, 8.753, -11.414], [1.492, 10.44, -10.478], [2.698, 2.087, -10.476], [7.084, 2.212, -10.42], [4.232, 6.372, -10.418], [8.315, 6.161, -10.417], [5.46, 10.319, -10.421], [4.283, 0.067, -8.803], [8.241, 12.456, -8.803], [4.33, 4.019, -8.805], [8.198, 8.511, -8.804], [4.182, 8.514, -8.596], [8.348, 4.02, -8.596], [6.262, 0.002, -7.232], [6.268, 4.196, -7.201], [6.26, 8.334, -7.201], [2.086, 12.528, -7.412], [2.19, 4.158, -7.346], [1.988, 8.371, -7.346], [6.26, 10.443, -5.873], [6.267, 2.087, -5.872], [6.263, 6.265, -5.857], [2.076, 10.468, -5.948], [2.1, 2.061, -5.949], [2.088, 6.265, -5.95], [0.0, 10.439, -4.326], [8.351, 2.088, -4.326], [0.0, 6.264, -4.326], [4.176, 10.439, -4.326], [4.176, 2.088, -4.326], [4.176, 6.264, -4.326], [0.0, 0.0, -2.748], [8.351, 4.176, -2.748], [8.351, 8.351, -2.748], [4.176, 12.527, -2.748], [4.176, 4.176, -2.748], [4.176, 8.351, -2.748], [6.264, 0.0, -1.374], [6.264, 4.176, -1.374], [6.264, 8.351, -1.374], [2.088, 12.527, -1.374], [2.088, 4.176, -1.374], [2.088, 8.351, -1.374], [6.264, 10.439, 0.0], [6.264, 2.088, 0.0], [6.264, 6.264, 0.0], [2.088, 10.439, 0.0], [2.088, 2.088, 0.0], [2.088, 6.264, 0.0], [0.0, 10.439, 1.579], [8.351, 2.088, 1.579], [0.0, 6.264, 1.579], [4.176, 10.439, 1.579], [4.176, 2.088, 1.579], [4.176, 6.264, 1.579], [0.0, 0.0, 3.158], [8.351, 4.176, 3.158], [8.351, 8.351, 3.158], [4.176, 12.527, 3.158], [4.176, 4.176, 3.158], [4.176, 8.351, 3.158], [6.264, 0.0, 4.531], [6.264, 4.176, 4.531], [6.264, 8.351, 4.531], [2.088, 12.527, 4.531], [2.088, 4.176, 4.531], [2.088, 8.351, 4.531], [6.249, 10.442, 5.905], [6.307, 2.095, 5.931], [6.296, 6.253, 5.908], [2.075, 10.449, 5.93], [2.079, 2.079, 5.922], [2.085, 6.262, 5.884], [4.178, 6.193, 7.424], [4.191, 2.091, 7.47], [4.174, 10.478, 7.495], [0.035, 6.269, 7.507], [8.317, 10.45, 7.513], [0.03, 2.072, 7.576], [4.146, 8.294, 8.922], [4.208, 4.152, 9.073], [4.134, 0.054, 9.099], [-0.005, 8.363, 9.096], [0.192, 4.208, 9.123], [8.228, 12.482, 9.176], [6.363, 4.226, 10.351], [6.174, 8.259, 10.374], [2.149, 8.359, 10.395], [2.031, 12.523, 10.463], [2.251, 4.209, 10.622], [6.141, 0.067, 10.628], [5.304, 10.34, 11.541], [2.761, 10.466, 11.739], [6.398, 6.194, 11.931], [1.826, 2.028, 11.955], [6.335, 2.346, 11.989], [2.896, 6.436, 11.94], [4.624, 4.35, 13.659], [0.472, 4.454, 13.66], [3.484, 0.389, 13.668], [7.572, 0.213, 13.706], [1.762, 8.582, 13.707], [6.146, 8.718, 13.746], [4.044, 10.321, 14.611], [6.846, 6.153, 14.569], [3.801, 6.913, 14.59], [1.398, 1.985, 14.614], [6.632, 2.689, 14.635], [1.208, 11.149, 14.72], [1.203, 6.507, 15.662], [6.807, 10.733, 15.674], [2.593, 4.429, 15.636], [5.435, 0.272, 15.668], [8.169, 8.605, 15.682], [4.011, 2.364, 15.708], [5.43, 5.01, 16.323], [2.672, 9.182, 16.334], [2.592, 12.253, 16.364], [8.122, 3.889, 16.343], [5.329, 8.04, 16.341], [8.252, 0.853, 16.363], [4.691, 10.698, 17.221], [3.337, 6.533, 17.23], [7.435, 6.52, 17.238], [1.881, 2.368, 17.259], [0.56, 10.715, 17.247], [6.143, 2.369, 17.266], [6.761, 9.137, 18.097], [1.192, 4.972, 18.082], [4.01, 0.797, 18.112], [6.829, 12.285, 18.108], [1.244, 8.097, 18.095], [4.028, 3.936, 18.095], [5.393, 6.534, 18.944], [8.194, 2.364, 18.966], [2.624, 10.71, 18.931], [4.01, 8.628, 18.95], [6.786, 4.447, 18.964], [1.235, 0.269, 18.962], [8.178, 10.172, 19.798], [2.608, 6.008, 19.784], [5.402, 1.811, 19.802], [5.418, 11.243, 19.797], [8.188, 7.083, 19.785], [2.628, 2.903, 19.796], [1.924, 8.621, 20.651], [4.7, 4.452, 20.654], [7.5, 0.272, 20.665], [6.096, 8.622, 20.653], [0.539, 4.455, 20.651], [3.317, 0.276, 20.657], [4.009, 7.078, 21.512], [6.795, 2.897, 21.522], [1.234, 11.241, 21.518], [4.011, 10.18, 21.52], [6.799, 6.006, 21.516], [1.232, 1.82, 21.524], [2.621, 4.452, 22.366], [5.404, 0.276, 22.358], [8.19, 8.624, 22.357], [1.223, 6.537, 22.373], [4.02, 2.366, 22.378], [6.797, 10.712, 22.383], [5.436, 8.106, 23.206], [8.196, 3.923, 23.195], [2.649, 12.275, 23.213], [2.594, 9.147, 23.211], [5.397, 4.981, 23.194], [8.161, 0.79, 23.214]]}}], "notes_on_the_results": {"notes": ["in cell 1 the two interfaces together are rich in the semiconductor's anions, as the search could choose among a face's endings and add atoms; a real contact with fewer to draw on could have another barrier", "at electron barriers under 0.19 eV the Fermi level is inside r²SCAN's own conduction band, whose electrons may hold the barrier up", "the search could add or remove atoms at the chemical potentials given, as if from a reservoir, and the interface energy includes what that gained; had the two crystals been their only source, with pure elements left over or the alloy's proportions shifted, the same cells would give 1.74 J/m², or less if those elements reacted in turn", "along (001) this ordered alloy is a stack of pure planes, and the search tried only three of each face's four endings, so which parent compound's layer meets the contact, and a surplus of up to a plane, may come from that limit or from only a slight preference"]}, "run_times": ["structure search with the learned potential PET-MAD, 3 runs (168 to 192 atoms): 876 to 1,019 s each on 16 vCPUs (AMD EPYC).", "r²SCAN relaxation in our DFT code (192 atoms): 180 s on 60 vCPUs (AMD EPYC).", "r²SCAN single point in our DFT code (192 atoms): 518 s on 60 vCPUs (AMD EPYC)."]}